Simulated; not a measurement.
{"formula": "SrSiAs2", "space_group": "I-42d", "property": "electronic permittivity and Born charges", "method": {"name": "HSE06 perturbation theory, with the ions held, on the structure from r²SCAN+rVV10", "program": "dft", "known_error": "In our tests of HSE06 on 19 crystals without moments, the electronic permittivity was typically 2% from the measured one, and at worst 35% too low."}, "notes": ["The indices and the reflectance, at normal incidence, hold well below the gap and above the vibrations, and the polarisability is by Clausius and Mossotti's relation. A single permittivity is a mean over directions, and the single index and the reflectance follow from the mean electronic permittivity. The principal indices are listed lowest first, and the birefringence is their spread.", "Tensors have x along a and y in the plane of a and b, and a Born tensor is that of the atom at its site's listed position, with a row for each direction of the field.", "The structure's stability wasn't tested in HSE06."], "caution": "Some of these results are doubtful; see the notes after them.", "structure": {"cell": {"a": 7.091, "c": 7.968}, "sites": [["Sr", "4a", 0, 0, 0], ["Si", "4b", 0, 0, 0.5], ["As", "8d", 0.3356, 0.25, 0.125]], "relaxed_in": "r²SCAN+rVV10", "starting_structure": "a calculated one from the Alexandria database"}, "values": {"electronic_permittivity": 9.32, "refractive_index": 3.05, "principal_refractive_indices": [2.902, 3.126, 3.126], "birefringence": 0.224, "reflectance_below_the_gap": 0.257, "electronic_polarisability_Å3_per_formula_unit": 17.6, "electronic_permittivity_tensor": [[9.77, 0, 0], [0, 9.77, 0], [0, 0, 8.42]], "born_charges_e": [{"site": "Sr", "mean": 2.51, "tensor": [[2.6, -0.04, 0], [0.04, 2.6, 0], [0, 0, 2.33]]}, {"site": "Si", "mean": 2.25, "tensor": [[2.69, -0.8, 0], [0.8, 2.69, 0], [0, 0, 1.38]]}, {"site": "As", "mean": -2.38, "tensor": [[-2.71, 0, 0], [0, -2.59, -0.26], [0, 0, -1.86]]}]}, "ground_state": {"method": "r²SCAN+rVV10", "program": "dft", "energy_above_hull_meV_per_atom": 26, "magnetic_order": "none"}, "notes_on_the_results": {"notes": ["Those differ slightly, which adds to the error of any difference between the runs, and can by itself fail a check.", "The field's first k-mesh was too coarse, so HSE06's response is from a finer one.", "Where the gap without exact exchange is narrow or closed, as it is here, HSE06's electronic permittivity can be far off.", "The remaining notes are on the crystal's structure and ground state.", "At its size, the gap in r²SCAN+rVV10 is typically 20 to 40% too narrow, by our tests, and can be under half the real one."]}, "run_times": {"this_property": ["HSE06 single point (8 atoms, 45 k-points): 18 s on 16 vCPUs (AMD EPYC).", "HSE06 DFPT permittivity and Born charges with their ground state (8 atoms, 45 k-points): 9.4 min on 16 vCPUs (AMD EPYC).", "r²SCAN DFPT permittivity and Born charges with their ground state (8 atoms, 45 k-points): 75 s on 4 vCPUs (AMD EPYC).", "r²SCAN DFPT permittivity and Born charges with their ground state (8 atoms, 5×5×5 k-mesh, further k-points of its own for the field's response): 21 s on 16 vCPUs (AMD EPYC).", "HSE06 DFPT permittivity and Born charges with their ground state (8 atoms, 6×6×6 k-mesh, further k-points of its own for the field's response): 1.7 min on 32 vCPUs (AMD EPYC).", "Together these used 3.7 vCPU-hours."]}}